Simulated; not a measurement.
{"material": "W(110) on VC(001) (rock salt structure)", "family": "metal films on conducting carbides and nitrides", "design": {"metal": "W(110)", "substrate": "VC(001)"}, "interface": "W(110) on VC(001) (rock salt structure)", "metal_structure": "bcc", "model": "A clean film on a clean face, at 0 K. It is strained to a common cell with at least six of its atoms to a layer, and never to a smaller one or a multiple of that, even where the two lattices match, so it usually meets the face at many different sites. The work of adhesion is the work to part them, or twice the metal's surface energy if that is less. The contact angle follows from it by the Young–Dupré equation.", "method": "r²SCAN+rVV10 with PAW at 450 eV, in the DFT code. The learned potential PET-MAD searched for the face's reconstruction and the film's placing, and DFT relaxed the lowest that it found, with the ceramic's lower half held and the film's outer layers rigid. There is no dipole correction. Each material's crystal and surface energy, and an insulator's band edges, were calculated once beforehand, and aren't among this design's timed runs.", "check_against_measurements": {"summary": "The work of adhesion was compared with published wetting, mostly read at second hand (Samsonov 1980, Xiao 1996, Nicholas 1998, Frage 2002, and others). Nearly all is of liquid drops, whose works were divided by 0.78, the median ratio of the liquids' measured tensions to the calculated surface energies. Only six pairs on these crystals were scored, too few for a verdict. Changes between Ag, Cu, Co and Ni on TiN were 0.89 J/m² off, against 1.68 for predicting none. The one change of substrate was 2.7 J/m² off, against a single doubtful angle for Co on ZrN, so the least change is supported only for a change of metal. On TiN and TiC, Ag, Cu, Co and Sn came out 0.5 to 1.2 J/m² too high. Pairs that reacted in the laboratory or were disputed were left out, though some are allowed here, such as Co on TiC. The angle was not scored, and the height is unchecked. Those six are all on the rock salt structure. Two that were found later, Cu on Mo₂C and Ag on Ti₂SnC, were missed by 0.1 and 0.2 J/m². The second was calculated to wet fully, so its value is just twice silver's surface energy. The other structures are unchecked, as are films of Sb, Bi and compounds.", "properties": {"work of adhesion": {"bar": "missed, with an error in a change of 1.30 J/m² where at most 0.45 was allowed, on 4 independent changes where 8 were needed", "least_change_taken_as_resolved": "1.5 J/m²"}}}, "work_of_adhesion_J_per_m2": 4.37, "work_to_part_J_per_m2": 4.37, "work_to_part_before_sides_relax_J_per_m2": 5.7, "work_to_part_by_PET_MAD_J_per_m2": 3.67, "given_back_as_sides_relax_J_per_m2": {"film": 0.25, "ceramic": 1.08}, "contact_angle_degrees": 83, "metal_surface_energy_J_per_m2": 3.91, "ceramic_surface_energy_mean_of_both_faces_J_per_m2": 1.71, "first_layer_above_highest_ceramic_atom_angstrom": 1.47, "first_layer_to_nearest_ceramic_atom": {"W–C": {"least_angstrom": 2.1, "mean_angstrom": 2.25, "film_atoms": 12, "film_atoms_near_the_least": 12, "near_means_within_angstrom": 0.35}, "W–V": {"least_angstrom": 2.51, "mean_angstrom": 2.66, "film_atoms": 12, "film_atoms_near_the_least": 11, "near_means_within_angstrom": 0.35}}, "in_the_top_angstrom_of_a_cell_of_the_bare_face": "1 C and 1 V", "area_angstrom2": 85.6, "film_principal_strains": [0.0164, -0.0065], "angle_as_laid_between_film_shortest_in_plane_bond_and_face_shortest_repeat_degrees": 26.6, "k_mesh": [3, 3, 1], "structure_relaxed_by_PET_MAD": {"cell_angstrom": [[-5.852, 5.852, 0.0], [-8.779, -5.852, 0.0], [0.0, 0.0, 26.19]], "elements": ["C", "C", "C", "C", "C", "C", "C", "C", "C", "C", "V", "V", "V", "V", "V", "V", "V", "V", "V", "V", "C", "C", "C", "C", "C", "C", "C", "C", "C", "C", "V", "V", "V", "V", "V", "V", "V", "V", "V", "V", "C", "C", "C", "C", "C", "C", "C", "C", "C", "C", "V", "V", "V", "V", "V", "V", "V", "V", "V", "V", "C", "C", "C", "C", "C", "C", "C", "C", "C", "C", "V", "V", "V", "V", "V", "V", "V", "V", "V", "V", "W", "W", "W", "W", "W", "W", "W", "W", "W", "W", "W", "W", "W", "W", "W", "W", "W", "W", "W", "W", "W", "W", "W", "W", "W", "W", "W", "W", "W", "W", "W", "W", "W", "W", "W", "W", "W", "W", "W", "W", "W", "W", "W", "W", "W", "W", "W", "W"], "positions_angstrom": [[-10.242, 1.463, 5.5], [-7.316, -1.464, 5.5], [-7.316, 1.463, 5.5], [-7.316, 4.389, 5.5], [-4.39, -1.464, 5.5], [-4.39, 1.463, 5.5], [-4.39, 4.389, 5.5], [-1.464, 1.463, 5.5], [-10.242, -1.464, 5.5], [-7.316, -4.39, 5.5], [-11.705, -0.0, 5.676], [-8.779, -2.926, 5.676], [-8.779, -0.0, 5.676], [-8.779, 2.926, 5.676], [-5.853, -2.926, 5.676], [-5.853, -0.0, 5.676], [-5.853, 2.926, 5.676], [-2.927, -0.0, 5.676], [-2.927, 2.926, 5.676], [-0.0, -0.0, 5.676], [-11.705, 0.0, 7.616], [-8.779, -2.926, 7.616], [-8.779, 0.0, 7.616], [-8.779, 2.926, 7.616], [-5.852, -2.926, 7.616], [-5.852, 0.0, 7.616], [-5.852, 2.926, 7.616], [-2.926, 0.0, 7.616], [-2.926, 2.926, 7.616], [-0.0, 0.0, 7.616], [-10.242, 1.463, 7.616], [-7.316, -1.463, 7.616], [-7.316, 1.463, 7.616], [-7.316, 4.389, 7.616], [-4.389, -1.463, 7.616], [-4.389, 1.463, 7.616], [-4.389, 4.389, 7.616], [-1.463, 1.463, 7.616], [-10.242, -1.463, 7.616], [-7.316, -4.389, 7.616], [-10.243, 1.442, 9.651], [-7.316, -1.472, 9.664], [-7.313, 1.467, 9.649], [-7.311, 4.418, 9.667], [-4.39, -1.454, 9.645], [-4.386, 1.468, 9.71], [-4.37, 4.41, 9.697], [-1.481, 1.441, 9.713], [-10.24, -1.472, 9.713], [-7.327, -4.421, 9.678], [-11.702, -0.009, 9.563], [-8.797, -2.967, 9.708], [-8.799, -0.015, 9.661], [-8.773, 2.959, 9.645], [-5.872, -2.97, 9.663], [-5.831, 0.013, 9.663], [-5.834, 2.977, 9.701], [-2.93, 0.006, 9.566], [-2.923, 2.928, 9.721], [-0.004, 0.003, 9.565], [-11.608, -0.015, 12.487], [-8.744, -2.95, 11.926], [-8.736, -0.002, 12.081], [-8.762, 2.946, 11.768], [-5.866, -2.98, 11.776], [-5.872, 0.013, 12.028], [-5.859, 3.009, 11.832], [-3.051, -0.049, 12.465], [-2.939, 2.912, 12.077], [-5.88, 5.904, 12.523], [-10.207, 1.52, 11.62], [-7.209, -1.443, 11.614], [-7.374, 1.491, 11.581], [-7.317, 4.377, 11.655], [-4.409, -1.555, 11.603], [-4.547, 1.489, 11.718], [-4.298, 4.41, 11.687], [-1.562, 1.435, 11.709], [-10.097, -1.483, 11.718], [-7.346, -4.379, 11.664], [-1.577, -0.335, 14.043], [-3.397, 1.63, 14.011], [-4.715, -0.702, 13.969], [-5.952, -3.146, 13.86], [-5.611, 3.481, 13.912], [-6.665, 1.061, 14.044], [-8.108, -1.319, 14.028], [-9.075, -3.751, 13.954], [-8.711, 2.997, 13.864], [-9.978, 0.55, 13.979], [-11.283, -1.79, 14.002], [-13.102, 0.147, 14.046], [-0.035, -0.104, 16.281], [-1.964, 1.862, 16.237], [-3.204, -0.593, 16.248], [-4.424, -3.017, 16.183], [-3.963, 3.797, 16.23], [-5.152, 1.368, 16.221], [-6.385, -1.088, 16.226], [-7.576, -3.506, 16.216], [-7.124, 3.308, 16.209], [-8.33, 0.882, 16.231], [-9.56, -1.568, 16.222], [-11.496, 0.404, 16.257], [-1.623, -0.341, 18.454], [-3.574, 1.61, 18.454], [-4.793, -0.828, 18.454], [-6.012, -3.267, 18.454], [-5.525, 3.561, 18.454], [-6.744, 1.122, 18.454], [-7.963, -1.316, 18.454], [-9.182, -3.755, 18.454], [-8.695, 3.073, 18.454], [-9.914, 0.635, 18.454], [-11.133, -1.804, 18.454], [-13.084, 0.147, 18.454], [-0.038, -0.097, 20.69], [-1.989, 1.854, 20.69], [-3.208, -0.585, 20.69], [-4.427, -3.023, 20.69], [-3.94, 3.805, 20.69], [-5.159, 1.366, 20.69], [-6.378, -1.072, 20.69], [-7.597, -3.511, 20.69], [-7.11, 3.317, 20.69], [-8.329, 0.878, 20.69], [-9.548, -1.56, 20.69], [-11.499, 0.391, 20.69]]}, "structure_relaxed_by_DFT": {"cell_angstrom": [[-5.852, 5.852, 0.0], [-8.779, -5.852, 0.0], [0.0, 0.0, 26.19]], "elements": ["C", "C", "C", "C", "C", "C", "C", "C", "C", "C", "V", "V", "V", "V", "V", "V", "V", "V", "V", "V", "C", "C", "C", "C", "C", "C", "C", "C", "C", "C", "V", "V", "V", "V", "V", "V", "V", "V", "V", "V", "C", "C", "C", "C", "C", "C", "C", "C", "C", "C", "V", "V", "V", "V", "V", "V", "V", "V", "V", "V", "C", "C", "C", "C", "C", "C", "C", "C", "C", "C", "V", "V", "V", "V", "V", "V", "V", "V", "V", "V", "W", "W", "W", "W", "W", "W", "W", "W", "W", "W", "W", "W", "W", "W", "W", "W", "W", "W", "W", "W", "W", "W", "W", "W", "W", "W", "W", "W", "W", "W", "W", "W", "W", "W", "W", "W", "W", "W", "W", "W", "W", "W", "W", "W", "W", "W", "W", "W"], "positions_angstrom": [[-10.242, 1.463, 5.5], [-7.316, -1.464, 5.5], [-7.316, 1.463, 5.5], [-7.316, 4.389, 5.5], [-4.39, -1.464, 5.5], [-4.39, 1.463, 5.5], [-4.39, 4.389, 5.5], [-1.464, 1.463, 5.5], [-10.242, -1.464, 5.5], [-7.316, -4.39, 5.5], [-11.705, -0.0, 5.676], [-8.779, -2.926, 5.676], [-8.779, -0.0, 5.676], [-8.779, 2.926, 5.676], [-5.853, -2.926, 5.676], [-5.853, -0.0, 5.676], [-5.853, 2.926, 5.676], [-2.927, -0.0, 5.676], [-2.927, 2.926, 5.676], [-0.0, -0.0, 5.676], [-11.705, 0.0, 7.616], [-8.779, -2.926, 7.616], [-8.779, 0.0, 7.616], [-8.779, 2.926, 7.616], [-5.852, -2.926, 7.616], [-5.852, 0.0, 7.616], [-5.852, 2.926, 7.616], [-2.926, 0.0, 7.616], [-2.926, 2.926, 7.616], [0.0, 0.0, 7.616], [-10.242, 1.463, 7.616], [-7.316, -1.463, 7.616], [-7.316, 1.463, 7.616], [-7.316, 4.389, 7.616], [-4.389, -1.463, 7.616], [-4.389, 1.463, 7.616], [-4.389, 4.389, 7.616], [-1.463, 1.463, 7.616], [-10.242, -1.463, 7.616], [-7.316, -4.389, 7.616], [-10.238, 1.448, 9.658], [-7.313, -1.458, 9.675], [-7.309, 1.466, 9.654], [-7.313, 4.416, 9.674], [-4.391, -1.455, 9.654], [-4.388, 1.468, 9.709], [-4.372, 4.412, 9.706], [-1.475, 1.452, 9.727], [-10.237, -1.462, 9.716], [-7.327, -4.41, 9.696], [-11.702, -0.013, 9.572], [-8.787, -2.94, 9.684], [-8.781, -0.016, 9.627], [-8.775, 2.951, 9.634], [-5.872, -2.96, 9.655], [-5.834, 0.01, 9.638], [-5.828, 2.969, 9.677], [-2.93, 0.014, 9.578], [-2.922, 2.925, 9.681], [-0.005, 0.013, 9.574], [-11.615, -0.036, 12.449], [-8.743, -2.926, 11.927], [-8.734, 0.006, 12.078], [-8.762, 2.946, 11.739], [-5.864, -2.993, 11.751], [-5.855, 0.018, 12.017], [-5.842, 3.029, 11.78], [-3.04, -0.031, 12.395], [-2.942, 2.923, 12.022], [-5.892, 5.939, 12.481], [-10.195, 1.518, 11.611], [-7.183, -1.425, 11.64], [-7.363, 1.522, 11.586], [-7.325, 4.362, 11.64], [-4.403, -1.573, 11.598], [-4.539, 1.475, 11.696], [-4.286, 4.393, 11.673], [-1.575, 1.455, 11.702], [-10.112, -1.454, 11.686], [-7.368, -4.359, 11.658], [-1.595, -0.371, 14.02], [-3.422, 1.593, 13.992], [-4.726, -0.742, 13.947], [-5.952, -3.193, 13.845], [-5.626, 3.431, 13.891], [-6.697, 1.0, 14.013], [-8.155, -1.38, 13.986], [-9.098, -3.821, 13.939], [-8.72, 2.979, 13.84], [-9.985, 0.536, 13.968], [-11.27, -1.829, 13.968], [-13.109, 0.097, 14.031], [-0.046, -0.15, 16.231], [-1.978, 1.822, 16.205], [-3.213, -0.636, 16.204], [-4.434, -3.056, 16.159], [-3.971, 3.751, 16.184], [-5.164, 1.329, 16.182], [-6.395, -1.133, 16.169], [-7.593, -3.547, 16.169], [-7.132, 3.264, 16.172], [-8.348, 0.84, 16.182], [-9.579, -1.614, 16.198], [-11.511, 0.365, 16.211], [-1.634, -0.382, 18.416], [-3.585, 1.568, 18.416], [-4.804, -0.87, 18.416], [-6.024, -3.309, 18.416], [-5.536, 3.519, 18.416], [-6.755, 1.081, 18.416], [-7.974, -1.358, 18.416], [-9.194, -3.796, 18.416], [-8.706, 3.031, 18.416], [-9.925, 0.593, 18.416], [-11.144, -1.846, 18.416], [-13.095, 0.105, 18.416], [-0.049, -0.139, 20.651], [-2.0, 1.812, 20.651], [-3.219, -0.626, 20.651], [-4.438, -3.065, 20.651], [-3.951, 3.763, 20.651], [-5.17, 1.324, 20.651], [-6.389, -1.114, 20.651], [-7.608, -3.553, 20.651], [-7.121, 3.275, 20.651], [-8.34, 0.837, 20.651], [-9.559, -1.602, 20.651], [-11.51, 0.349, 20.651]]}, "notes_on_the_results": {"warnings": ["The ceramic's top, from which the height is taken, is at its highest C, and 0.69 Å above the bare face's. Of the atoms in its outer 1 Å, 7 of 10 C have risen by 0.14 to 0.69 Å. The rest have kept their heights within 0.1 Å.", "The ceramic itself would cleave for less than the work of adhesion, at 3.42 J/m²."]}, "run_times": ["search of a film's placings with PET-MAD (128 atoms): 103 s on 16 vCPUs (AMD EPYC).", "r²SCAN+rVV10 relaxation of a slab, 5 runs (48 to 128 atoms): 30 to 992 s each on 16 vCPUs (AMD EPYC, Intel Xeon)."]}